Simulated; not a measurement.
{"material": "amorphous Ta₀.₇Hf₀.₃O₂.₃₅ on 4H-SiC", "family": "amorphous insulators on GaN and silicon carbide", "design": {"channel": "4H-SiC", "host": "Ta", "guest": "Hf", "share": 0.3, "nitrogen": 0}, "what": "one periodic stack of amorphous Ta₀.₇Hf₀.₃O₂.₃₅ and 4H-SiC(0001), with two interfaces", "formula": "Hf8Ta18C120H24O73Si120", "method": "Quenched from the melt with the learned potential PET-MAD, and partly relaxed in r²SCAN with the channel's inner planes held. The barriers use this stack's line-up, HSE06 edges for the channel, and dielectric-dependent PBE0 edges for the vibrating glass. The channel is two mirrored halves, whose backs are capped with hydrogen and face each other across a gap.", "check_against_measurements": {"summary": "Barriers for holes were compared with 18 photoemission values from three groups, mostly of simple oxides on GaN. A change of insulator within one group's values was 0.63 eV off, against 1.03 eV for predicting no change, but among the metal oxides alone it was hardly better than predicting no change. Barriers for electrons failed the same check (1.6 eV off, no better than no change), and oxynitrides, the interface's own dipole and the other properties are unchecked.", "properties": {"barrier for holes": {"bar": "missed, with an error in a change of 0.63 eV, where 0.5 was allowed and predicting no change gives 1.03", "least_change_taken_as_resolved": "0.65 eV"}}, "failed": {"barrier for electrons": "an error in a change of 1.63 eV, against a bar of 0.50 and 1.60 for predicting no change"}}, "known_limit": "Against 12 measured cases on GaN and SiC, ten of this method's conduction edges were within about 0.8 eV, as often high as low. MgO's was about 3 eV too low, and that of an oxide of Al and Ti 1.5 eV too high. So a change in the barrier for electrons between insulators was no better than predicting none.", "caveats": ["By our own rule, a cell is partly crystallised if its cations' strongest Bragg peak is over half a perfect crystal's. Glassy ones have 0.15 to 0.4 of it, and some lie between.", "The hybrid's gaps of these glasses can miss those of real films by about 2 eV either way. Silica's is 9.9 eV against a measured 8.9 (Afanas'ev and Stesmans, 2000), and MgO's barriers on GaN are 2.3 eV for holes and 0.1 for electrons, against a measured 1.2 and 2.8 (Supardan and colleagues, 2019)."], "quench_ps": 13.8, "partly_crystallised": false, "strongest_bragg_peak_of_the_cations": 0.305, "barriers_ev": {"electrons": -0.065, "holes": 2.673}, "r2scan_gap_at_one_k_point_ev": 2.277, "largest_force_left_ev_angstrom": 0.064, "structure_from_learned_potential": {"lattice_angstrom": [[9.228, 5.328, 0.0], [-9.228, 5.328, 0.0], [0.0, 0.0, 43.354]], "sites_fractional": [["Si", 0.0012, 0.5024, 0.6321], ["Si", 0.1655, 0.8343, 0.6322], ["Si", 0.9983, 0.997, 0.6314], ["Si", 0.1658, 0.3312, 0.6332], ["Si", 0.3301, 0.669, 0.6328], ["Si", 0.334, 0.1689, 0.6327], ["Si", 0.5012, 0.4998, 0.6306], ["Si", 0.6601, 0.8297, 0.633], ["Si", 0.4971, 0.0018, 0.6328], ["Si", 0.6654, 0.3313, 0.6317], ["Si", 0.8283, 0.6615, 0.631], ["Si", 0.8358, 0.164, 0.6345], ["C", 0.1667, 0.6682, 0.6171], ["C", 0.332, 0.002, 0.6179], ["C", 0.1668, 0.1664, 0.6177], ["C", 0.3316, 0.5008, 0.6188], ["C", 0.4968, 0.8343, 0.6184], ["C", 0.5, 0.3324, 0.6168], ["C", 0.665, 0.6678, 0.617], ["C", 0.8293, 0.996, 0.6184], ["C", 0.6679, 0.1651, 0.6189], ["C", 0.832, 0.4968, 0.6172], ["C", 0.9972, 0.8299, 0.6178], ["C", 0.0, 0.3327, 0.6189], ["Si", 0.1669, 0.667, 0.574], ["Si", 0.3331, 0.0005, 0.5743], ["Si", 0.167, 0.1669, 0.5743], ["Si", 0.3324, 0.5001, 0.5745], ["Si", 0.4993, 0.8337, 0.5744], ["Si", 0.4999, 0.3328, 0.5738], ["Si", 0.6666, 0.6674, 0.5738], ["Si", 0.8321, 0.9992, 0.5746], ["Si", 0.6672, 0.1663, 0.5747], ["Si", 0.8331, 0.4992, 0.5739], ["Si", 0.9995, 0.8326, 0.5741], ["Si", 0.9999, 0.3329, 0.5748], ["C", 0.1667, 0.5, 0.5596], ["C", 0.3333, 0.8333, 0.5596], ["C", 0.1667, 1.0, 0.5596], ["C", 0.3333, 0.3333, 0.5596], ["C", 0.5, 0.6667, 0.5596], ["C", 0.5, 0.1667, 0.5596], ["C", 0.6667, 0.5, 0.5596], ["C", 0.8333, 0.8333, 0.5596], ["C", 0.6667, 1.0, 0.5596], ["C", 0.8333, 0.3333, 0.5596], ["C", 0.0, 0.6667, 0.5596], ["C", 0.0, 0.1667, 0.5596], ["Si", 0.1667, 0.5, 0.5159], ["Si", 0.3333, 0.8333, 0.5159], ["Si", 0.1667, 1.0, 0.5159], ["Si", 0.3333, 0.3333, 0.5159], ["Si", 0.5, 0.6667, 0.5159], ["Si", 0.5, 0.1667, 0.5159], ["Si", 0.6667, 0.5, 0.5159], ["Si", 0.8333, 0.8333, 0.5159], ["Si", 0.6667, 1.0, 0.5159], ["Si", 0.8333, 0.3333, 0.5159], ["Si", 0.0, 0.6667, 0.5159], ["Si", 0.0, 0.1667, 0.5159], ["C", 0.1667, 0.6667, 0.5014], ["C", 0.3333, 0.0, 0.5014], ["C", 0.1667, 0.1667, 0.5014], ["C", 0.3333, 0.5, 0.5014], ["C", 0.5, 0.8333, 0.5014], ["C", 0.5, 0.3333, 0.5014], ["C", 0.6667, 0.6667, 0.5014], ["C", 0.8333, 0.0, 0.5014], ["C", 0.6667, 0.1667, 0.5014], ["C", 0.8333, 0.5, 0.5014], ["C", 0.0, 0.8333, 0.5014], ["C", 0.0, 0.3333, 0.5014], ["Si", 0.1667, 0.6667, 0.4579], ["Si", 0.3333, 0.0, 0.4579], ["Si", 0.1667, 0.1667, 0.4579], ["Si", 0.3333, 0.5, 0.4579], ["Si", 0.5, 0.8333, 0.4579], ["Si", 0.5, 0.3333, 0.4579], ["Si", 0.6667, 0.6667, 0.4579], ["Si", 0.8333, 0.0, 0.4579], ["Si", 0.6667, 0.1667, 0.4579], ["Si", 0.8333, 0.5, 0.4579], ["Si", 0.0, 0.8333, 0.4579], ["Si", 0.0, 0.3333, 0.4579], ["C", 1.0, 0.5, 0.4435], ["C", 0.1667, 0.8333, 0.4435], ["C", 0.0, 0.0, 0.4435], ["C", 0.1667, 0.3333, 0.4435], ["C", 0.3333, 0.6667, 0.4435], ["C", 0.3333, 0.1667, 0.4435], ["C", 0.5, 0.5, 0.4435], ["C", 0.6667, 0.8333, 0.4435], ["C", 0.5, 1.0, 0.4435], ["C", 0.6667, 0.3333, 0.4435], ["C", 0.8333, 0.6667, 0.4435], ["C", 0.8333, 0.1667, 0.4435], ["Si", 1.0, 0.5, 0.3998], ["Si", 0.1667, 0.8333, 0.3998], ["Si", 0.0, 0.0, 0.3998], ["Si", 0.1667, 0.3333, 0.3998], ["Si", 0.3333, 0.6667, 0.3998], ["Si", 0.3333, 0.1667, 0.3998], ["Si", 0.5, 0.5, 0.3998], ["Si", 0.6667, 0.8333, 0.3998], ["Si", 0.5, 1.0, 0.3998], ["Si", 0.6667, 0.3333, 0.3998], ["Si", 0.8333, 0.6667, 0.3998], ["Si", 0.8333, 0.1667, 0.3998], ["C", 0.1667, 0.6667, 0.3852], ["C", 0.3333, 0.0, 0.3852], ["C", 0.1667, 0.1667, 0.3852], ["C", 0.3333, 0.5, 0.3852], ["C", 0.5, 0.8333, 0.3852], ["C", 0.5, 0.3333, 0.3852], ["C", 0.6667, 0.6667, 0.3852], ["C", 0.8333, 0.0, 0.3852], ["C", 0.6667, 0.1667, 0.3852], ["C", 0.8333, 0.5, 0.3852], ["C", 0.0, 0.8333, 0.3852], ["C", 0.0, 0.3333, 0.3852], ["H", 0.1667, 0.6667, 0.3606], ["H", 0.3333, 0.0, 0.3606], ["H", 0.1667, 0.1667, 0.3606], ["H", 0.3333, 0.5, 0.3606], ["H", 0.5, 0.8333, 0.3606], ["H", 0.5, 0.3333, 0.3606], ["H", 0.6667, 0.6667, 0.3606], ["H", 0.8333, 0.0, 0.3606], ["H", 0.6667, 0.1667, 0.3606], ["H", 0.8333, 0.5, 0.3606], ["H", 0.0, 0.8333, 0.3606], ["H", 0.0, 0.3333, 0.3606], ["Si", 0.0007, 0.5026, 1.0], ["Si", 0.1664, 0.839, 1.0], ["Si", 0.9977, 0.005, 0.9994], ["Si", 0.1679, 0.3413, 0.9991], ["Si", 0.3331, 0.6704, 0.9999], ["Si", 0.3299, 0.1692, 0.9999], ["Si", 0.5008, 0.5031, 0.0006], ["Si", 0.669, 0.8373, 0.9998], ["Si", 0.4962, 0.0007, 1.0], ["Si", 0.6656, 0.3377, 0.0002], ["Si", 0.831, 0.6702, 0.9985], ["Si", 0.8314, 0.1696, 0.0004], ["C", 0.166, 0.6704, 0.0143], ["C", 0.332, 0.0035, 0.0151], ["C", 0.1641, 0.1715, 0.0139], ["C", 0.3346, 0.5045, 0.0143], ["C", 0.5007, 0.8356, 0.014], ["C", 0.4985, 0.3351, 0.0145], ["C", 0.6669, 0.6698, 0.0147], ["C", 0.8329, 0.0038, 0.0147], ["C", 0.6637, 0.169, 0.0141], ["C", 0.834, 0.5045, 0.0139], ["C", 0.9979, 0.8367, 0.0135], ["C", 1.0, 0.3363, 0.0147], ["Si", 0.1664, 0.6673, 0.0579], ["Si", 0.3332, 0.0007, 0.0581], ["Si", 0.1658, 0.1675, 0.0576], ["Si", 0.3335, 0.5008, 0.0579], ["Si", 0.5002, 0.8335, 0.0578], ["Si", 0.4997, 0.3333, 0.058], ["Si", 0.6669, 0.6673, 0.058], ["Si", 0.8335, 0.0007, 0.058], ["Si", 0.6658, 0.167, 0.0578], ["Si", 0.8337, 0.5011, 0.0577], ["Si", 0.9994, 0.8337, 0.0575], ["Si", 0.0002, 0.3337, 0.058], ["C", 0.1667, 0.5, 0.0725], ["C", 0.3333, 0.8333, 0.0725], ["C", 0.1667, 1.0, 0.0725], ["C", 0.3333, 0.3333, 0.0725], ["C", 0.5, 0.6667, 0.0725], ["C", 0.5, 0.1667, 0.0725], ["C", 0.6667, 0.5, 0.0725], ["C", 0.8333, 0.8333, 0.0725], ["C", 0.6667, 1.0, 0.0725], ["C", 0.8333, 0.3333, 0.0725], ["C", 0.0, 0.6667, 0.0725], ["C", 0.0, 0.1667, 0.0725], ["Si", 0.1667, 0.5, 0.1162], ["Si", 0.3333, 0.8333, 0.1162], ["Si", 0.1667, 1.0, 0.1162], ["Si", 0.3333, 0.3333, 0.1162], ["Si", 0.5, 0.6667, 0.1162], ["Si", 0.5, 0.1667, 0.1162], ["Si", 0.6667, 0.5, 0.1162], ["Si", 0.8333, 0.8333, 0.1162], ["Si", 0.6667, 1.0, 0.1162], ["Si", 0.8333, 0.3333, 0.1162], ["Si", 0.0, 0.6667, 0.1162], ["Si", 0.0, 0.1667, 0.1162], ["C", 0.1667, 0.6667, 0.1307], ["C", 0.3333, 0.0, 0.1307], ["C", 0.1667, 0.1667, 0.1307], ["C", 0.3333, 0.5, 0.1307], ["C", 0.5, 0.8333, 0.1307], ["C", 0.5, 0.3333, 0.1307], ["C", 0.6667, 0.6667, 0.1307], ["C", 0.8333, 0.0, 0.1307], ["C", 0.6667, 0.1667, 0.1307], ["C", 0.8333, 0.5, 0.1307], ["C", 0.0, 0.8333, 0.1307], ["C", 0.0, 0.3333, 0.1307], ["Si", 0.1667, 0.6667, 0.1742], ["Si", 0.3333, 0.0, 0.1742], ["Si", 0.1667, 0.1667, 0.1742], ["Si", 0.3333, 0.5, 0.1742], ["Si", 0.5, 0.8333, 0.1742], ["Si", 0.5, 0.3333, 0.1742], ["Si", 0.6667, 0.6667, 0.1742], ["Si", 0.8333, 0.0, 0.1742], ["Si", 0.6667, 0.1667, 0.1742], ["Si", 0.8333, 0.5, 0.1742], ["Si", 0.0, 0.8333, 0.1742], ["Si", 0.0, 0.3333, 0.1742], ["C", 1.0, 0.5, 0.1886], ["C", 0.1667, 0.8333, 0.1886], ["C", 0.0, 0.0, 0.1886], ["C", 0.1667, 0.3333, 0.1886], ["C", 0.3333, 0.6667, 0.1886], ["C", 0.3333, 0.1667, 0.1886], ["C", 0.5, 0.5, 0.1886], ["C", 0.6667, 0.8333, 0.1886], ["C", 0.5, 1.0, 0.1886], ["C", 0.6667, 0.3333, 0.1886], ["C", 0.8333, 0.6667, 0.1886], ["C", 0.8333, 0.1667, 0.1886], ["Si", 1.0, 0.5, 0.2323], ["Si", 0.1667, 0.8333, 0.2323], ["Si", 0.0, 0.0, 0.2323], ["Si", 0.1667, 0.3333, 0.2323], ["Si", 0.3333, 0.6667, 0.2323], ["Si", 0.3333, 0.1667, 0.2323], ["Si", 0.5, 0.5, 0.2323], ["Si", 0.6667, 0.8333, 0.2323], ["Si", 0.5, 1.0, 0.2323], ["Si", 0.6667, 0.3333, 0.2323], ["Si", 0.8333, 0.6667, 0.2323], ["Si", 0.8333, 0.1667, 0.2323], ["C", 0.1667, 0.6667, 0.2469], ["C", 0.3333, 0.0, 0.2469], ["C", 0.1667, 0.1667, 0.2469], ["C", 0.3333, 0.5, 0.2469], ["C", 0.5, 0.8333, 0.2469], ["C", 0.5, 0.3333, 0.2469], ["C", 0.6667, 0.6667, 0.2469], ["C", 0.8333, 0.0, 0.2469], ["C", 0.6667, 0.1667, 0.2469], ["C", 0.8333, 0.5, 0.2469], ["C", 0.0, 0.8333, 0.2469], ["C", 0.0, 0.3333, 0.2469], ["H", 0.1667, 0.6667, 0.2715], ["H", 0.3333, 0.0, 0.2715], ["H", 0.1667, 0.1667, 0.2715], ["H", 0.3333, 0.5, 0.2715], ["H", 0.5, 0.8333, 0.2715], ["H", 0.5, 0.3333, 0.2715], ["H", 0.6667, 0.6667, 0.2715], ["H", 0.8333, 0.0, 0.2715], ["H", 0.6667, 0.1667, 0.2715], ["H", 0.8333, 0.5, 0.2715], ["H", 0.0, 0.8333, 0.2715], ["H", 0.0, 0.3333, 0.2715], ["Ta", 0.8903, 0.6943, 0.7557], ["O", 0.1767, 0.8531, 0.9624], ["Ta", 0.82, 0.8648, 0.9285], ["O", 0.5035, 0.3612, 0.9073], ["O", 0.6561, 0.3265, 0.6701], ["O", 0.7944, 0.0047, 0.7913], ["Hf", 0.9914, 0.1271, 0.6998], ["O", 0.4296, 0.1391, 0.8557], ["O", 0.1299, 0.4105, 0.8487], ["O", 0.7251, 0.5989, 0.7975], ["O", 0.9493, 0.5347, 0.831], ["O", 0.3274, 0.6825, 0.6716], ["O", 0.3277, 0.3272, 0.8385], ["O", 0.825, 0.177, 0.9632], ["O", 0.956, 0.859, 0.7845], ["Ta", 0.9429, 0.382, 0.7493], ["O", 0.129, 0.0691, 0.8408], ["O", 0.3329, 0.0496, 0.7302], ["O", 0.4269, 0.572, 0.719], ["O", 0.3504, 0.1849, 0.6711], ["Ta", 0.7475, 0.0855, 0.8686], ["O", 0.1792, 0.3705, 0.9616], ["O", 0.3415, 0.7918, 0.7262], ["O", 0.9928, 0.0025, 0.961], ["O", 0.1072, 0.1403, 0.7869], ["O", 0.8462, 0.831, 0.8411], ["O", 0.5067, 0.9649, 0.7786], ["Hf", 0.8382, 0.3278, 0.9348], ["O", 0.6895, 0.6791, 0.9092], ["O", 0.5144, 0.5013, 0.963], ["Hf", 0.7455, 0.3878, 0.8089], ["O", 0.0017, 0.4906, 0.9619], ["O", 0.173, 0.2111, 0.8998], ["O", 0.6266, 0.8096, 0.671], ["O", 0.2764, 0.0128, 0.7905], ["O", 0.7977, 0.9949, 0.9022], ["Ta", 0.1197, 0.5464, 0.8213], ["O", 0.4894, 0.0133, 0.6709], ["O", 0.003, 0.0016, 0.6685], ["O", 0.1784, 0.6754, 0.9165], ["O", 0.3332, 0.55, 0.8998], ["O", 0.4647, 0.8429, 0.9062], ["O", 0.3047, 0.9956, 0.9109], ["O", 0.6839, 0.4692, 0.8515], ["O", 0.959, 0.9595, 0.7288], ["O", 0.6318, 0.8827, 0.7333], ["O", 0.0136, 0.5231, 0.6692], ["O", 0.5029, 0.4943, 0.6678], ["Ta", 0.7342, 0.4965, 0.7011], ["O", 0.1687, 0.8338, 0.6696], ["O", 0.0571, 0.4172, 0.788], ["Ta", 0.6978, 0.6431, 0.8368], ["O", 0.6908, 0.8461, 0.9624], ["O", 0.476, 0.9818, 0.9627], ["Ta", 0.1843, 0.5085, 0.9304], ["O", 0.8948, 0.1877, 0.7375], ["Ta", 0.1474, 0.2463, 0.8594], ["Ta", 0.4902, 0.7549, 0.7044], ["O", 0.0139, 0.3692, 0.9101], ["Hf", 0.1413, 0.0364, 0.751], ["O", 0.6885, 0.1732, 0.9018], ["Hf", 0.1738, 0.0602, 0.9288], ["Ta", 0.6467, 0.5066, 0.9326], ["Hf", 0.6092, 0.2922, 0.8801], ["O", 0.7116, 0.6102, 0.7346], ["Ta", 0.3499, 0.1695, 0.8216], ["O", 0.528, 0.6434, 0.8464], ["O", 0.5262, 0.2897, 0.8021], ["Ta", 0.6928, 0.0528, 0.7593], ["O", 0.7277, 0.2409, 0.845], ["O", 0.3204, 0.6711, 0.962], ["O", 0.8928, 0.5308, 0.7723], ["O", 0.6106, 0.1189, 0.7265], ["O", 0.8, 0.6312, 0.6678], ["O", 0.2793, 0.6965, 0.8495], ["Ta", 0.3086, 0.8702, 0.7659], ["O", 0.5975, 0.9196, 0.8544], ["O", 0.1038, 0.5046, 0.7273], ["Ta", 0.429, 0.7167, 0.873], ["O", 0.9396, 0.6504, 0.7151], ["Ta", 0.3271, 0.8594, 0.9331], ["O", 0.5239, 0.3426, 0.7164], ["Ta", 0.4863, 0.1464, 0.7014], ["O", 0.6785, 0.3562, 0.9621], ["O", 0.8046, 0.388, 0.7215], ["O", 0.991, 0.8935, 0.9107], ["O", 0.1152, 0.8174, 0.7484], ["O", 0.8548, 0.1582, 0.6717], ["O", 0.3123, 0.1652, 0.9629], ["Hf", 0.3569, 0.3717, 0.6994], ["O", 0.1717, 0.3191, 0.6718], ["O", 0.8148, 0.6686, 0.9605], ["O", 0.2302, 0.7117, 0.7915], ["Hf", 0.1358, 0.679, 0.6992], ["O", 0.1905, 0.2155, 0.7248], ["Ta", 0.9509, 0.0009, 0.8111], ["O", 0.9294, 0.1281, 0.847], ["O", 0.7602, 0.2481, 0.7797], ["O", 0.7735, 0.4512, 0.9093]]}, "structure_after_r2scan": {"lattice_angstrom": [[9.228, 5.328, 0.0], [-9.228, 5.328, 0.0], [0.0, 0.0, 43.354]], "sites_fractional": [["Si", 0.0017, 0.5012, 0.6319], ["Si", 0.1658, 0.8327, 0.6321], ["Si", 0.9988, 0.9957, 0.6311], ["Si", 0.1668, 0.33, 0.633], ["Si", 0.3311, 0.6675, 0.6324], ["Si", 0.3347, 0.1675, 0.6325], ["Si", 0.5014, 0.4985, 0.6303], ["Si", 0.661, 0.8286, 0.6326], ["Si", 0.4981, 0.0007, 0.6323], ["Si", 0.6663, 0.3302, 0.6314], ["Si", 0.8287, 0.6602, 0.6311], ["Si", 0.837, 0.1631, 0.6343], ["C", 0.1672, 0.667, 0.6171], ["C", 0.3323, 0.0004, 0.6179], ["C", 0.1673, 0.1652, 0.6177], ["C", 0.3321, 0.4997, 0.6186], ["C", 0.4976, 0.8335, 0.6182], ["C", 0.5007, 0.3315, 0.6168], ["C", 0.6658, 0.6666, 0.617], ["C", 0.8301, 0.9951, 0.6182], ["C", 0.6688, 0.1642, 0.6188], ["C", 0.8328, 0.4962, 0.6172], ["C", 0.9975, 0.8286, 0.6178], ["C", 0.001, 0.3323, 0.6189], ["Si", 0.167, 0.6668, 0.574], ["Si", 0.333, 0.0002, 0.5742], ["Si", 0.1672, 0.1667, 0.5742], ["Si", 0.3323, 0.4998, 0.5744], ["Si", 0.4994, 0.8335, 0.5743], ["Si", 0.5, 0.3326, 0.5737], ["Si", 0.6668, 0.6672, 0.5738], ["Si", 0.8321, 0.9988, 0.5745], ["Si", 0.6675, 0.1661, 0.5746], ["Si", 0.8332, 0.499, 0.5739], ["Si", 0.9994, 0.8321, 0.5741], ["Si", 0.0002, 0.3329, 0.5747], ["C", 0.1667, 0.5, 0.5596], ["C", 0.3333, 0.8333, 0.5596], ["C", 0.1667, 1.0, 0.5596], ["C", 0.3333, 0.3333, 0.5596], ["C", 0.5, 0.6667, 0.5596], ["C", 0.5, 0.1667, 0.5596], ["C", 0.6667, 0.5, 0.5596], ["C", 0.8333, 0.8333, 0.5596], ["C", 0.6667, 1.0, 0.5596], ["C", 0.8333, 0.3333, 0.5596], ["C", 0.0, 0.6667, 0.5596], ["C", 0.0, 0.1667, 0.5596], ["Si", 0.1667, 0.5, 0.5159], ["Si", 0.3333, 0.8333, 0.5159], ["Si", 0.1667, 1.0, 0.5159], ["Si", 0.3333, 0.3333, 0.5159], ["Si", 0.5, 0.6667, 0.5159], ["Si", 0.5, 0.1667, 0.5159], ["Si", 0.6667, 0.5, 0.5159], ["Si", 0.8333, 0.8333, 0.5159], ["Si", 0.6667, 1.0, 0.5159], ["Si", 0.8333, 0.3333, 0.5159], ["Si", 0.0, 0.6667, 0.5159], ["Si", 0.0, 0.1667, 0.5159], ["C", 0.1667, 0.6667, 0.5014], ["C", 0.3333, 0.0, 0.5014], ["C", 0.1667, 0.1667, 0.5014], ["C", 0.3333, 0.5, 0.5014], ["C", 0.5, 0.8333, 0.5014], ["C", 0.5, 0.3333, 0.5014], ["C", 0.6667, 0.6667, 0.5014], ["C", 0.8333, 0.0, 0.5014], ["C", 0.6667, 0.1667, 0.5014], ["C", 0.8333, 0.5, 0.5014], ["C", 0.0, 0.8333, 0.5014], ["C", 0.0, 0.3333, 0.5014], ["Si", 0.1667, 0.6667, 0.4579], ["Si", 0.3333, 0.0, 0.4579], ["Si", 0.1667, 0.1667, 0.4579], ["Si", 0.3333, 0.5, 0.4579], ["Si", 0.5, 0.8333, 0.4579], ["Si", 0.5, 0.3333, 0.4579], ["Si", 0.6667, 0.6667, 0.4579], ["Si", 0.8333, 0.0, 0.4579], ["Si", 0.6667, 0.1667, 0.4579], ["Si", 0.8333, 0.5, 0.4579], ["Si", 0.0, 0.8333, 0.4579], ["Si", 0.0, 0.3333, 0.4579], ["C", 1.0, 0.5, 0.4435], ["C", 0.1667, 0.8333, 0.4435], ["C", 0.0, 0.0, 0.4435], ["C", 0.1667, 0.3333, 0.4435], ["C", 0.3333, 0.6667, 0.4435], ["C", 0.3333, 0.1667, 0.4435], ["C", 0.5, 0.5, 0.4435], ["C", 0.6667, 0.8333, 0.4435], ["C", 0.5, 1.0, 0.4435], ["C", 0.6667, 0.3333, 0.4435], ["C", 0.8333, 0.6667, 0.4435], ["C", 0.8333, 0.1667, 0.4435], ["Si", 1.0, 0.5, 0.3998], ["Si", 0.1667, 0.8333, 0.3998], ["Si", 0.0, 0.0, 0.3998], ["Si", 0.1667, 0.3333, 0.3998], ["Si", 0.3333, 0.6667, 0.3998], ["Si", 0.3333, 0.1667, 0.3998], ["Si", 0.5, 0.5, 0.3998], ["Si", 0.6667, 0.8333, 0.3998], ["Si", 0.5, 1.0, 0.3998], ["Si", 0.6667, 0.3333, 0.3998], ["Si", 0.8333, 0.6667, 0.3998], ["Si", 0.8333, 0.1667, 0.3998], ["C", 0.1667, 0.6667, 0.3852], ["C", 0.3333, 0.0, 0.3852], ["C", 0.1667, 0.1667, 0.3852], ["C", 0.3333, 0.5, 0.3852], ["C", 0.5, 0.8333, 0.3852], ["C", 0.5, 0.3333, 0.3852], ["C", 0.6667, 0.6667, 0.3852], ["C", 0.8333, 0.0, 0.3852], ["C", 0.6667, 0.1667, 0.3852], ["C", 0.8333, 0.5, 0.3852], ["C", 0.0, 0.8333, 0.3852], ["C", 0.0, 0.3333, 0.3852], ["H", 0.1667, 0.6667, 0.3606], ["H", 0.3333, 0.0, 0.3606], ["H", 0.1667, 0.1667, 0.3606], ["H", 0.3333, 0.5, 0.3606], ["H", 0.5, 0.8333, 0.3606], ["H", 0.5, 0.3333, 0.3606], ["H", 0.6667, 0.6667, 0.3606], ["H", 0.8333, 0.0, 0.3606], ["H", 0.6667, 0.1667, 0.3606], ["H", 0.8333, 0.5, 0.3606], ["H", 0.0, 0.8333, 0.3606], ["H", 0.0, 0.3333, 0.3606], ["Si", 0.0017, 0.5006, 0.0001], ["Si", 0.1676, 0.8374, 0.9999], ["Si", 0.9984, 0.0023, 0.9998], ["Si", 0.1687, 0.339, 0.9995], ["Si", 0.3342, 0.6686, 0.0002], ["Si", 0.3311, 0.1673, 0.0], ["Si", 0.5014, 0.5007, 0.0007], ["Si", 0.6697, 0.8352, 0.9998], ["Si", 0.4975, 0.9989, 0.0002], ["Si", 0.6666, 0.3355, 0.0005], ["Si", 0.8316, 0.6681, 0.9987], ["Si", 0.8325, 0.1673, 0.0007], ["C", 0.1669, 0.669, 0.014], ["C", 0.3331, 0.0019, 0.0149], ["C", 0.165, 0.1695, 0.0138], ["C", 0.3357, 0.5028, 0.0143], ["C", 0.5017, 0.834, 0.014], ["C", 0.4994, 0.3332, 0.0145], ["C", 0.6671, 0.6677, 0.0146], ["C", 0.8336, 0.0019, 0.0147], ["C", 0.6646, 0.1673, 0.0141], ["C", 0.8349, 0.5028, 0.0137], ["C", 0.999, 0.8345, 0.0134], ["C", 0.0007, 0.3346, 0.0147], ["Si", 0.1665, 0.667, 0.0578], ["Si", 0.3333, 0.0003, 0.0581], ["Si", 0.1658, 0.1671, 0.0577], ["Si", 0.3339, 0.5006, 0.058], ["Si", 0.5004, 0.8331, 0.0578], ["Si", 0.4998, 0.3328, 0.058], ["Si", 0.6668, 0.6668, 0.058], ["Si", 0.8336, 0.0003, 0.0581], ["Si", 0.6658, 0.1666, 0.0579], ["Si", 0.8338, 0.5009, 0.0577], ["Si", 0.9995, 0.8332, 0.0576], ["Si", 0.0003, 0.3334, 0.058], ["C", 0.1667, 0.5, 0.0725], ["C", 0.3333, 0.8333, 0.0725], ["C", 0.1667, 1.0, 0.0725], ["C", 0.3333, 0.3333, 0.0725], ["C", 0.5, 0.6667, 0.0725], ["C", 0.5, 0.1667, 0.0725], ["C", 0.6667, 0.5, 0.0725], ["C", 0.8333, 0.8333, 0.0725], ["C", 0.6667, 1.0, 0.0725], ["C", 0.8333, 0.3333, 0.0725], ["C", 0.0, 0.6667, 0.0725], ["C", 0.0, 0.1667, 0.0725], ["Si", 0.1667, 0.5, 0.1162], ["Si", 0.3333, 0.8333, 0.1162], ["Si", 0.1667, 1.0, 0.1162], ["Si", 0.3333, 0.3333, 0.1162], ["Si", 0.5, 0.6667, 0.1162], ["Si", 0.5, 0.1667, 0.1162], ["Si", 0.6667, 0.5, 0.1162], ["Si", 0.8333, 0.8333, 0.1162], ["Si", 0.6667, 1.0, 0.1162], ["Si", 0.8333, 0.3333, 0.1162], ["Si", 0.0, 0.6667, 0.1162], ["Si", 0.0, 0.1667, 0.1162], ["C", 0.1667, 0.6667, 0.1307], ["C", 0.3333, 0.0, 0.1307], ["C", 0.1667, 0.1667, 0.1307], ["C", 0.3333, 0.5, 0.1307], ["C", 0.5, 0.8333, 0.1307], ["C", 0.5, 0.3333, 0.1307], ["C", 0.6667, 0.6667, 0.1307], ["C", 0.8333, 0.0, 0.1307], ["C", 0.6667, 0.1667, 0.1307], ["C", 0.8333, 0.5, 0.1307], ["C", 0.0, 0.8333, 0.1307], ["C", 0.0, 0.3333, 0.1307], ["Si", 0.1667, 0.6667, 0.1742], ["Si", 0.3333, 0.0, 0.1742], ["Si", 0.1667, 0.1667, 0.1742], ["Si", 0.3333, 0.5, 0.1742], ["Si", 0.5, 0.8333, 0.1742], ["Si", 0.5, 0.3333, 0.1742], ["Si", 0.6667, 0.6667, 0.1742], ["Si", 0.8333, 0.0, 0.1742], ["Si", 0.6667, 0.1667, 0.1742], ["Si", 0.8333, 0.5, 0.1742], ["Si", 0.0, 0.8333, 0.1742], ["Si", 0.0, 0.3333, 0.1742], ["C", 1.0, 0.5, 0.1886], ["C", 0.1667, 0.8333, 0.1886], ["C", 0.0, 0.0, 0.1886], ["C", 0.1667, 0.3333, 0.1886], ["C", 0.3333, 0.6667, 0.1886], ["C", 0.3333, 0.1667, 0.1886], ["C", 0.5, 0.5, 0.1886], ["C", 0.6667, 0.8333, 0.1886], ["C", 0.5, 1.0, 0.1886], ["C", 0.6667, 0.3333, 0.1886], ["C", 0.8333, 0.6667, 0.1886], ["C", 0.8333, 0.1667, 0.1886], ["Si", 1.0, 0.5, 0.2323], ["Si", 0.1667, 0.8333, 0.2323], ["Si", 0.0, 0.0, 0.2323], ["Si", 0.1667, 0.3333, 0.2323], ["Si", 0.3333, 0.6667, 0.2323], ["Si", 0.3333, 0.1667, 0.2323], ["Si", 0.5, 0.5, 0.2323], ["Si", 0.6667, 0.8333, 0.2323], ["Si", 0.5, 1.0, 0.2323], ["Si", 0.6667, 0.3333, 0.2323], ["Si", 0.8333, 0.6667, 0.2323], ["Si", 0.8333, 0.1667, 0.2323], ["C", 0.1667, 0.6667, 0.2469], ["C", 0.3333, 0.0, 0.2469], ["C", 0.1667, 0.1667, 0.2469], ["C", 0.3333, 0.5, 0.2469], ["C", 0.5, 0.8333, 0.2469], ["C", 0.5, 0.3333, 0.2469], ["C", 0.6667, 0.6667, 0.2469], ["C", 0.8333, 0.0, 0.2469], ["C", 0.6667, 0.1667, 0.2469], ["C", 0.8333, 0.5, 0.2469], ["C", 0.0, 0.8333, 0.2469], ["C", 0.0, 0.3333, 0.2469], ["H", 0.1667, 0.6667, 0.2715], ["H", 0.3333, 0.0, 0.2715], ["H", 0.1667, 0.1667, 0.2715], ["H", 0.3333, 0.5, 0.2715], ["H", 0.5, 0.8333, 0.2715], ["H", 0.5, 0.3333, 0.2715], ["H", 0.6667, 0.6667, 0.2715], ["H", 0.8333, 0.0, 0.2715], ["H", 0.6667, 0.1667, 0.2715], ["H", 0.8333, 0.5, 0.2715], ["H", 0.0, 0.8333, 0.2715], ["H", 0.0, 0.3333, 0.2715], ["Ta", 0.8927, 0.6852, 0.7564], ["O", 0.1791, 0.8519, 0.9618], ["Ta", 0.8231, 0.8493, 0.9299], ["O", 0.5078, 0.3508, 0.9065], ["O", 0.6592, 0.3235, 0.6699], ["O", 0.7949, 0.9943, 0.7911], ["Hf", 0.9963, 0.1259, 0.6989], ["O", 0.4414, 0.1212, 0.8563], ["O", 0.1451, 0.3998, 0.8472], ["O", 0.7325, 0.5927, 0.7981], ["O", 0.9615, 0.524, 0.8312], ["O", 0.3283, 0.6789, 0.6714], ["O", 0.3417, 0.3128, 0.8401], ["O", 0.8278, 0.1734, 0.9634], ["O", 0.9593, 0.8523, 0.784], ["Ta", 0.949, 0.3763, 0.7491], ["O", 0.1374, 0.0605, 0.8394], ["O", 0.3361, 0.0438, 0.7297], ["O", 0.4308, 0.5688, 0.7191], ["O", 0.3526, 0.1827, 0.671], ["Ta", 0.7568, 0.0747, 0.87], ["O", 0.1811, 0.3669, 0.9619], ["O", 0.346, 0.7879, 0.726], ["O", 0.9934, 0.9952, 0.9613], ["O", 0.1028, 0.1329, 0.786], ["O", 0.854, 0.8221, 0.8409], ["O", 0.5112, 0.9607, 0.7781], ["Hf", 0.8449, 0.3246, 0.9353], ["O", 0.6895, 0.667, 0.909], ["O", 0.5147, 0.4955, 0.9628], ["Hf", 0.7566, 0.3787, 0.8099], ["O", 0.0043, 0.4886, 0.9618], ["O", 0.1754, 0.1941, 0.9], ["O", 0.6278, 0.8065, 0.6705], ["O", 0.2809, 0.0068, 0.7902], ["O", 0.8041, 0.9817, 0.9028], ["Ta", 0.1317, 0.5376, 0.821], ["O", 0.4914, 0.0106, 0.6706], ["O", 0.0041, 0.998, 0.6682], ["O", 0.1831, 0.6699, 0.9163], ["O", 0.3388, 0.5417, 0.9005], ["O", 0.4712, 0.8367, 0.9064], ["O", 0.3107, 0.9877, 0.9107], ["O", 0.6968, 0.4612, 0.8518], ["O", 0.9641, 0.9568, 0.7279], ["O", 0.6359, 0.8783, 0.7326], ["O", 0.0129, 0.521, 0.6692], ["O", 0.501, 0.4923, 0.6675], ["Ta", 0.7398, 0.4922, 0.701], ["O", 0.1692, 0.8293, 0.6697], ["O", 0.068, 0.4127, 0.7869], ["Ta", 0.7053, 0.6342, 0.8377], ["O", 0.6909, 0.84, 0.9624], ["O", 0.4792, 0.9795, 0.9627], ["Ta", 0.1889, 0.5032, 0.9306], ["O", 0.8973, 0.1812, 0.7371], ["Ta", 0.1569, 0.2335, 0.8597], ["Ta", 0.4921, 0.7498, 0.7039], ["O", 0.0193, 0.3638, 0.9101], ["Hf", 0.1431, 0.0315, 0.7505], ["O", 0.6985, 0.1663, 0.9023], ["Hf", 0.1758, 0.0439, 0.9301], ["Ta", 0.6444, 0.4936, 0.9329], ["Hf", 0.6203, 0.2843, 0.8802], ["O", 0.7143, 0.6011, 0.7353], ["Ta", 0.3629, 0.1571, 0.8228], ["O", 0.5342, 0.6343, 0.8467], ["O", 0.5372, 0.2795, 0.803], ["Ta", 0.697, 0.046, 0.759], ["O", 0.7384, 0.2332, 0.8454], ["O", 0.3237, 0.6691, 0.962], ["O", 0.8993, 0.5228, 0.7725], ["O", 0.6147, 0.1155, 0.7263], ["O", 0.8011, 0.6282, 0.6681], ["O", 0.2901, 0.6883, 0.8494], ["Ta", 0.312, 0.8641, 0.7658], ["O", 0.6071, 0.911, 0.855], ["O", 0.1071, 0.4978, 0.7262], ["Ta", 0.4376, 0.7083, 0.8734], ["O", 0.9422, 0.6456, 0.7154], ["Ta", 0.3337, 0.853, 0.9334], ["O", 0.5282, 0.339, 0.716], ["Ta", 0.49, 0.1426, 0.7013], ["O", 0.6798, 0.3521, 0.9621], ["O", 0.8099, 0.3828, 0.7213], ["O", 0.9932, 0.8771, 0.9118], ["O", 0.1186, 0.8102, 0.7484], ["O", 0.8579, 0.1564, 0.6714], ["O", 0.3156, 0.1621, 0.9628], ["Hf", 0.3604, 0.3681, 0.6992], ["O", 0.1745, 0.3173, 0.6716], ["O", 0.8163, 0.6663, 0.9602], ["O", 0.2382, 0.7065, 0.7914], ["Hf", 0.1387, 0.6759, 0.699], ["O", 0.195, 0.2115, 0.7246], ["Ta", 0.9531, 0.9932, 0.8107], ["O", 0.9374, 0.1184, 0.8474], ["O", 0.7679, 0.241, 0.7795], ["O", 0.7776, 0.4439, 0.9095]]}, "definitions": "The barrier for holes is the channel's valence edge less the insulator's, and that for electrons is the insulator's conduction edge less the channel's. By our own rule, the glass's valence edge passes over one filled level for every 20 anions, which in oxides usually puts it 0.2 to 0.7 eV under the highest, and with nitrogen can put it further. Its conduction edge passes over up to as many empty levels that are spread over fewer than ten atoms.", "run_times": ["r²SCAN and HSE06 on the channel's crystal (8 atoms): 8 s on 16 vCPUs (Intel Xeon).", "melt, quench and vibrations of the glass with PET-MAD, 6 runs (97 atoms): 1,628 to 2,008 s each on 4 vCPUs (AMD EPYC).", "r²SCAN relaxation of the glass in the DFT code, 6 runs (97 atoms): 129 to 604 s each on 16 vCPUs (AMD EPYC, Intel Xeon).", "levels of the glass in the DFT code, once with HSE06 and twice with dielectric-dependent PBE0, 6 runs (97 atoms): 219 to 440 s each on 16 vCPUs (AMD EPYC, Intel Xeon).", "melt and quench of the insulator on the channel with PET-MAD, 10 runs (267 atoms): 796 to 1,703 s each on 16 vCPUs (AMD EPYC, Intel Xeon).", "r²SCAN relaxation of the stack in the DFT code, 10 runs (363 atoms): 276 to 622 s each on 16 vCPUs (AMD EPYC, Intel Xeon)."]}